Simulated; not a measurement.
{"formula": "Zr2Mn3Ni", "space_group": "R-3m", "property": "orbital make-up of the electronic states", "method": {"name": "r²SCAN, with Löwdin's projections of the states", "program": "our DFT code", "known_error": "In our tests on 61 crystals, our DFT code and VASP agreed within 0.05 eV on a centre and 1 point on a share nine times in ten, but another choice of orbitals often changes a share by 10 to 60% of itself, and typically moves a centre by 0.1 eV, or by 0.3 for an early metal's d and 0.7 for a metal's p."}, "notes": ["Our DFT code projects the states on free atoms' orbitals, made orthogonal by Löwdin's method, and our own script averages over energy, so counts and shares are approximate.", "A shell's centre is the mean energy of the middle 80% of its filled states, over all its element's atoms, and its marks are the means around their 10% and 90% points. Its count includes its share of the bonds, so a formally empty shell has one too.", "Energies are from the Fermi level, and states are counted down to −12 eV, or −17 for Zr 4d. A shell may have gaps between its marks, so its centre is a mean and needn't be a level. Weight in a distant band can pull a mark far out, and the centre too.", "Densities of states are of both spins, and are converged to about 5%, except beside narrow peaks and in dips. Those at the Fermi level are averaged over about 0.1 eV, so beside a steep edge they take in its tail.", "The rest of the states lies in shells that aren't named, such as most elements' outer s, or in no orbital, as between the atoms. Most metals' empty p shells aren't projected on, so their neighbours' counts and shares take in part of that weight.", "The remaining notes are on the crystal's structure and ground state.", "r²SCAN can give a metal moments that are too large, or that the real one lacks, and can choose the wrong order.", "r²SCAN's large moments on Mn made several metals' volumes over 5% too large in our tests."], "caution": "The crystal's structure or ground state is in some doubt; see the notes after the results.", "values": {"filled_shells": {"Zr 4d": {"electrons_per_atom": 3.2, "centre_eV": -2.0, "lower_mark_eV": -4.0, "upper_mark_eV": -0.5}, "Mn 3d": {"electrons_per_atom": 5.7, "centre_eV": -2.41, "lower_mark_eV": -3.9, "upper_mark_eV": -0.8}, "Ni 3d": {"electrons_per_atom": 8.8, "centre_eV": -2.3, "lower_mark_eV": -3.5, "upper_mark_eV": -1.3}}, "states_at_the_fermi_level_per_eV_per_atom": 0.55, "mean_states_per_eV_per_atom_in_ranges_from_the_fermi_level": {"−1.5 to 0 eV": 1.05, "−0.3 to 0 eV": 0.65, "0 to 0.3 eV": 0.56, "0 to 1.5 eV": 0.99}, "shares_at_the_fermi_level_percent": {"Mn 3d": 34, "Zr 4d": 31, "Ni 3d": 10, "the rest": 25}, "states_at_the_fermi_level_per_eV_per_atom_of_its_element": {"Zr 4d": 0.52, "Mn 3d": 0.37, "Ni 3d": 0.33}}, "structure": {"cell": {"a": 5.222, "c": 12.182}, "sites": [["Zr", "6c", 0, 0, 0.3739], ["Mn", "9d", 0.5, 0, 0.5], ["Ni", "3a", 0, 0, 0]], "relaxed_in": "r²SCAN", "starting_structure": "a calculated one from the Alexandria database"}, "ground_state": {"method": "r²SCAN", "program": "our DFT code", "energy_above_hull_meV_per_atom": 0, "magnetic_order": "ferrimagnetic"}, "notes_on_the_results": {"notes": ["Within 1.5 eV of the Fermi level the density of states, per eV and atom and averaged over about 0.1 eV, is highest (1.62) at +1.45 eV. Within 1.5 eV of the Fermi level it is lowest (0.53) at +0.05 eV.", "The remaining notes are on the crystal's structure and ground state.", "Learned potentials relaxed some other structures of this formula and put them higher, and DFT didn't calculate them, so one may still be lower."]}, "run_times": {"this_property": ["Our DFT code, r²SCAN single point with density of states (6 atoms, 9×9×9 k-mesh, 16×16×16 k-mesh for the density of states, spin-polarised): 34 s on 16 vCPUs (AMD EPYC)."]}}